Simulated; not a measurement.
{"formula": "Ba3Pt4Sn4", "space_group": "Immm", "property": "plasma frequency and Fermi velocity", "method": {"name": "r²SCAN", "program": "The DFT code and BoltzTraP2 26.3.1", "known_error": "In our tests on 28 metals, its plasma frequencies missed the measured ones by 13% in the median and were mostly too high, most of all in the magnets Fe and FeSn, at 1.7 and 2.6 times the measured."}, "notes": ["BoltzTraP2 interpolated the bands from 850 irreducible k-points. The sums over the Fermi surface are at 300 K, without spin–orbit coupling. The plasma frequency is Drude's, unscreened. All electrons are taken to have one mean free path λ, which isn't calculated. Correlations that make electrons heavier are left out."], "structure": {"cell": {"a": 4.677, "b": 4.89, "c": 26.583}, "sites": [["Ba", "2a", 0, 0, 0], ["Ba", "4j", 0.5, 0, 0.1494], ["Pt", "4i", 0, 0, 0.2459], ["Pt", "4j", 0.5, 0, 0.3973], ["Sn", "4i", 0, 0, 0.4464], ["Sn", "4j", 0.5, 0, 0.2966]], "relaxed_in": "r²SCAN", "starting_structure": "a calculated one from the Alexandria database"}, "values": {"plasma_frequency_eV": 3.21, "rms_fermi_velocity_1e5_m_per_s": 4.72, "resistivity_times_mean_free_path_1e-16_ohm_m2": 24.4, "lowest_plasma_frequency_eV": 1.81, "highest_plasma_frequency_eV": 4.0, "resistivity_times_mean_free_path_along_best_axis_1e-16_ohm_m2": 16.3, "resistivity_times_mean_free_path_along_worst_axis_1e-16_ohm_m2": 80.3}, "ground_state": {"method": "r²SCAN", "program": "dft", "energy_above_hull_meV_per_atom": 81, "magnetic_order": "none"}, "notes_on_the_results": {"notes": ["The plasma frequency is 4.00 eV along a, 3.42 along b and 1.81 along c, with a root mean square of 3.21. On their own k-mesh, these sums have 0.49 states per eV and atom at the Fermi level.", "The resistivity times λ is 16.3 × 10⁻¹⁶ Ω m² along a, 20.5 along b and 80.3 along c, with a harmonic mean of 24.4."]}, "run_times": {"this_property": ["r²SCAN single point with band energies, 7 runs (11 atoms, 144 k-points): from 21 s (bands at 128 k-points) to 70 s (bands at 320 k-points) on 16 vCPUs, summing to 4.5 min.", "BoltzTraP2, band interpolation and Boltzmann transport, 4 runs (11 atoms, 8 bands): from 3 s (57 irreducible k-points) to 6 s (850 irreducible k-points) on 4 vCPUs (AMD EPYC), summing to 16 s.", "Together these used 74 vCPU-minutes."]}}